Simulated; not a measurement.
{"series": "β-Hydride elimination from OEt in Ga(OEt)Z2, in the gas", "what_changes": "the ligand Z, which stays", "about": "These values are gathered from the members' own records, and the series may have further members that aren't given here. A pair of members is compared in the methods that have both. The methods disagree on it if two put it in opposite orders, each by more than any stated margin, and it's otherwise too close to tell if one is within that margin. Signs are counted likewise. A percentage is null where the mean size is within the margin. Agreement between methods doesn't show that they're right.", "quantities": [{"quantity": "the reaction's enthalpy at 298 K, in kJ/mol", "methods_and_checks": ["Single points, in Gaussian bases, on PBE0-D3(BJ) structures, with shared vibrational and spin–orbit terms. CCSD(T) is in a triple-zeta basis, with MP2's correction to quadruple zeta. A member may never have been made. The check that follows covers only the members that are marked as within it. On 16 measured enthalpies of reductive elimination (of H2, CH4, SiH4 or a halogen, mostly from groups 13 and 14), ωB97M-V is off by a mean of 11 kJ/mol (3.7%), and passes the marks that were set beforehand."], "members": [{"member": "GaH2(OEt) (Z = H)", "ωB97M-V": 124.0, "PBE0-D3(BJ)": 131.0, "r²SCAN-D4": 131.3, "ωB97M(2)": 128.8, "CCSD(T)": 130.6}, {"member": "GaMe2(OEt) (Z = Me)", "ωB97M-V": 129.6, "PBE0-D3(BJ)": 135.8, "r²SCAN-D4": 135.5, "ωB97M(2)": 133.7, "CCSD(T)": 136.4}, {"member": "Ga(OEt)3 (Z = OEt, ethoxo)", "ωB97M-V": 99.1, "PBE0-D3(BJ)": 105.7, "r²SCAN-D4": 103.4, "ωB97M(2)": 102.8, "CCSD(T)": 106.3}], "agreement": {"margin": 4.0, "all methods": {"on_each_member's_sign": {"agree": 3, "disagree": 0}, "on_each_pair's_order": {"agree": 3, "disagree": 0}}, "PBE0-D3(BJ) against ωB97M-V": {"on_each_member's_sign": {"agree": 3, "disagree": 0}, "on_each_pair's_order": {"agree": 3, "disagree": 0}, "mean_difference": 6.6, "mean_absolute_difference_as_percent_of_the_mean_size": 5.6, "mean_absolute_difference_in_changes_between_members_as_percent_of_their_mean_size": 2.6}, "r²SCAN-D4 against ωB97M-V": {"on_each_member's_sign": {"agree": 3, "disagree": 0}, "on_each_pair's_order": {"agree": 3, "disagree": 0}, "mean_difference": 5.83, "mean_absolute_difference_as_percent_of_the_mean_size": 5.0, "mean_absolute_difference_in_changes_between_members_as_percent_of_their_mean_size": 9.8}, "ωB97M(2) against ωB97M-V": {"on_each_member's_sign": {"agree": 3, "disagree": 0}, "on_each_pair's_order": {"agree": 3, "disagree": 0}, "mean_difference": 4.2, "mean_absolute_difference_as_percent_of_the_mean_size": 3.6, "mean_absolute_difference_in_changes_between_members_as_percent_of_their_mean_size": 3.6}, "CCSD(T) against ωB97M-V": {"on_each_member's_sign": {"agree": 3, "disagree": 0}, "on_each_pair's_order": {"agree": 3, "disagree": 0}, "mean_difference": 6.87, "mean_absolute_difference_as_percent_of_the_mean_size": 5.8, "mean_absolute_difference_in_changes_between_members_as_percent_of_their_mean_size": 2.0}}}, {"quantity": "the saddle point's enthalpy over the separate reactants at 298 K, in kJ/mol", "methods_and_checks": ["Single points, in Gaussian bases, on PBE0-D3(BJ) structures, with shared vibrational and spin–orbit terms. CCSD(T) is in a triple-zeta basis, with MP2's correction to quadruple zeta. A member may never have been made. The check that follows covers only the members that are marked as within it. A check on 9 measured activation energies (of β-hydride elimination from alkyls of B, Al and Ga, and of the decay of SiH4, Si2H6 and GeH4) missed its marks, as only 5 gave a saddle in PBE0. With ωB97M-V added for such saddles, 9 of the same cases give one, and ωB97M-V is off by a mean of 10 kJ/mol (6.3%), and most on Si2H6, whose saddle lies under its products. Its changes between like molecules are 83% off, and too few are clear for a verdict."], "members": [{"member": "GaH2(OEt) (Z = H)", "note": "In enthalpy the saddle lies below the separate products, so parting those takes more than this barrier.", "ωB97M-V": 121.9, "PBE0-D3(BJ)": 117.9, "r²SCAN-D4": 107.3, "ωB97M(2)": 126.3, "CCSD(T)": 127.6}, {"member": "GaMe2(OEt) (Z = Me)", "note": "In enthalpy the saddle lies below the separate products, so parting those takes more than this barrier.", "ωB97M-V": 128.1, "PBE0-D3(BJ)": 124.8, "r²SCAN-D4": 114.1, "ωB97M(2)": 131.7, "CCSD(T)": 133.5}, {"member": "Ga(OEt)3 (Z = OEt, ethoxo)", "ωB97M-V": 148.9, "PBE0-D3(BJ)": 144.9, "r²SCAN-D4": 134.4, "ωB97M(2)": 154.2, "CCSD(T)": 155.2}], "agreement": {"margin": 4.0, "all methods": {"on_each_member's_sign": {"agree": 3, "disagree": 0}, "on_each_pair's_order": {"agree": 3, "disagree": 0}}, "PBE0-D3(BJ) against ωB97M-V": {"on_each_member's_sign": {"agree": 3, "disagree": 0}, "on_each_pair's_order": {"agree": 3, "disagree": 0}, "mean_difference": -3.77, "mean_absolute_difference_as_percent_of_the_mean_size": 2.8, "mean_absolute_difference_in_changes_between_members_as_percent_of_their_mean_size": 2.6}, "r²SCAN-D4 against ωB97M-V": {"on_each_member's_sign": {"agree": 3, "disagree": 0}, "on_each_pair's_order": {"agree": 3, "disagree": 0}, "mean_difference": -14.4, "mean_absolute_difference_as_percent_of_the_mean_size": 10.8, "mean_absolute_difference_in_changes_between_members_as_percent_of_their_mean_size": 2.2}, "ωB97M(2) against ωB97M-V": {"on_each_member's_sign": {"agree": 3, "disagree": 0}, "on_each_pair's_order": {"agree": 3, "disagree": 0}, "mean_difference": 4.43, "mean_absolute_difference_as_percent_of_the_mean_size": 3.3, "mean_absolute_difference_in_changes_between_members_as_percent_of_their_mean_size": 6.3}, "CCSD(T) against ωB97M-V": {"on_each_member's_sign": {"agree": 3, "disagree": 0}, "on_each_pair's_order": {"agree": 3, "disagree": 0}, "mean_difference": 5.8, "mean_absolute_difference_as_percent_of_the_mean_size": 4.4, "mean_absolute_difference_in_changes_between_members_as_percent_of_their_mean_size": 3.3}}}]}